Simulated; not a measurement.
{"material": "amorphous SiO₂/largely crystalline HfO₂ with an oxide layer of 75% Pr and 25% Sc", "family": "dipole layers between amorphous silica and largely crystalline hafnia", "design": {"dopant": "Pr", "codopant": "Sc", "share": 25}, "added_cations_1e14_per_cm2": {"Pr": 5.44, "Sc": 1.81}, "method": "Learned potentials made this structure. NEP89 quenched the two films, and PET-MAD relaxed them, and then, with every mass set to 25 u, melted the middle of the stack at 5000 K, held it at 3200 K for 4.5 ps, cooled it to 1400 K in 9 ps and then to 100 K, and relaxed it. r²SCAN in our DFT code at 500 eV (PAW, Γ point, dipole correction) then relaxed it for up to 12 steps, towards 0.12 eV/Å. Atoms tagged 0 stayed where the potentials put them, and those tagged 2 moved as one body. The undoped stacks' and crystalline oxides' values were calculated beforehand in our DFT code, with the same PAW files. A threshold shift is the vacuum step of a blank, which is the same stack with a layer of HfO₂, less this stack's. The learned potential is poor for open 4f shells, so it melted La in place of Pr, and only the DFT relaxation tells the two apart. There Pr is trivalent, with its 4f electrons held in the core, so their levels are left out of the gap.", "check_against_measurements": "This method missed its check: for six elements, differences between mean shifts were 0.32 V off, where 0.25 was allowed and predicting no change gives 0.44. That supports a large change's direction, and not its size. The other quantities are unchecked. No measured shift was compared for Pr. Measured with Sc alone, in other stacks: −0.05 V for a whole film of its oxide, with fixed charge taken out (Adachi et al., ECS Transactions 11(4), 157, 2007).", "limits": "There is no silicon channel, gate metal or fixed charge, and the layer was put at the interface by hand. The potentials have no explicit long-range electrostatics. PET-MAD's energies favour large dipoles more than r²SCAN's do, so it probably exaggerates differences between layers. The slab's free faces can set its gap. The melt's height is fixed by an assumed volume for each oxide, which the added thickness mostly repeats.", "note": "This is one small glass. Its step scatters from glass to glass by 0.6 to 1.2 V, depending on the layer, so only the mean of many is a prediction. A state's shares are as our DFT code divides it among the atoms, and another division would give other shares.", "caution": "Some of these results are doubtful; see the notes after them.", "zero_of_the_shifts": "The blank only adds HfO₂ to HfO₂, which should shift nothing, yet its vacuum step lies 0.26 ± 0.05 V from that of the stack with no layer, for an unknown cause. So the zero of these shifts is unsure by about that much, and those from the blank were mostly more negative than the measured ones.", "threshold_shift_of_all_cells_V": {"mean": -0.651, "standard_error": 0.072, "cells": 128, "mean_from_the_stack_with_no_layer": -0.387}, "r2SCAN": {"vacuum_step_hafnia_less_silica_eV": -0.098, "slab_gap_eV": 3.997, "highest_filled_state_shares": {"O": 0.96, "Si": 0.0, "Hf": 0.04, "Sc": 0.0, "Pr": 0.0}, "lowest_empty_state_shares": {"O": 0.4, "Si": 0.03, "Hf": 0.03, "Sc": 0.06, "Pr": 0.47}, "threshold_shift_V": -1.267, "largest_force_left_eV_per_angstrom": 0.095, "dopants": {"Pr": {"effective_coordination_number": 5.76, "oxygen_bond_angstrom": 2.424, "share_of_its_oxygens_on_Si": 0.47, "share_of_its_oxygens_on_Hf": 0.72}, "Sc": {"effective_coordination_number": 5.0, "oxygen_bond_angstrom": 2.085, "share_of_its_oxygens_on_Si": 0.78, "share_of_its_oxygens_on_Hf": 0.22}}, "Si_O_Si_bridges": 39, "oxygens_on_one_Si": 18, "O_O_bonds": 0}, "structure_from_the_learned_potentials": {"cell_angstrom": [10.5, 10.5, 29.0], "elements": "O O O O O Si Si O Si Si Si Si O O O O O O Si O O O Si O Si Si O Si Si O O O O O O Si O O O O Si O O O O Si Si Si O O O Si Si Si O O O O O O O Si O O O Si O O Si Si O O Hf O O O Hf Hf O O O O Hf O O Hf O O Hf O Hf O O O Hf O O O O O Hf Hf O O O O O O O Hf O O O O O O O Hf Hf Hf Hf O O O O O Hf O O Hf Hf O O Hf Hf O O Hf Hf O Hf Hf O O O O Sc O O Pr Sc O Pr O O O Pr Pr O Pr O O Pr O", "tags": "00011101110100101100001110110011101000110001010010101100001001111000111112211211212111211122221112222112222221121112112221112222221211211211122111111111111111111111", "positions_angstrom": [[0.65, 7.372, 8.481], [7.923, 1.244, 8.71], [8.606, 9.774, 5.697], [8.4, 3.821, 12.512], [3.109, 9.974, 10.255], [7.824, 6.831, 9.818], [7.054, 9.508, 6.139], [6.535, 7.098, 10.778], [8.201, 2.782, 9.01], [5.045, 7.576, 11.301], [3.577, 5.791, 7.072], [9.994, 4.921, 14.81], [9.646, 9.429, 8.004], [1.666, 3.479, 5.145], [8.928, 7.972, 9.983], [0.365, 2.667, 7.243], [6.4, 2.038, 13.638], [1.798, 5.586, 11.105], [6.63, 6.561, 6.875], [2.725, 1.775, 6.766], [2.504, 6.864, 6.472], [7.392, 6.573, 8.319], [4.388, 5.871, 13.839], [1.405, 1.161, 11.397], [6.751, 1.424, 15.091], [6.426, 0.661, 8.447], [5.57, 0.568, 9.78], [8.414, 3.989, 10.957], [10.016, 9.482, 6.436], [9.395, 3.806, 5.372], [9.468, 3.121, 10.017], [8.522, 5.596, 10.634], [4.217, 1.101, 11.971], [0.58, 0.2, 6.253], [8.329, 0.824, 14.977], [1.262, 1.297, 7.256], [8.175, 3.65, 7.685], [7.003, 2.709, 5.446], [7.11, 3.402, 10.116], [3.924, 6.928, 10.384], [0.353, 3.848, 6.096], [1.536, 0.612, 8.685], [5.041, 6.431, 7.163], [5.543, 4.751, 13.653], [3.737, 4.37, 6.326], [1.449, 5.88, 12.666], [5.783, 1.675, 5.755], [3.136, 2.977, 5.761], [8.121, 4.069, 17.926], [4.432, 2.27, 5.028], [0.243, 4.942, 13.298], [7.929, 3.869, 6.098], [3.211, 5.428, 10.191], [1.607, 0.11, 10.212], [6.676, 9.743, 7.712], [6.801, 7.912, 5.97], [5.627, 1.62, 7.389], [6.175, 0.134, 5.313], [5.176, 9.15, 11.441], [0.434, 5.36, 6.713], [0.163, 8.031, 6.02], [10.244, 8.525, 9.202], [0.553, 9.364, 10.296], [8.551, 5.662, 14.925], [1.004, 7.385, 13.006], [0.928, 6.899, 6.926], [2.892, 5.455, 8.503], [7.207, 5.324, 5.988], [4.507, 10.495, 10.852], [2.762, 2.484, 15.38], [4.09, 4.3, 10.928], [2.794, 5.55, 13.612], [0.987, 8.8, 14.414], [1.576, 0.078, 21.959], [10.32, 8.183, 23.969], [4.398, 6.22, 15.425], [6.65, 7.703, 18.576], [3.324, 1.495, 22.443], [1.931, 6.101, 18.092], [10.416, 6.511, 20.308], [6.825, 0.125, 23.914], [0.514, 5.658, 15.81], [10.322, 6.743, 22.446], [6.738, 6.527, 20.326], [6.824, 1.301, 20.318], [8.607, 5.257, 19.715], [5.072, 7.858, 22.156], [3.397, 0.994, 20.155], [1.434, 0.216, 19.692], [5.102, 3.668, 18.115], [5.073, 9.331, 23.544], [8.584, 5.329, 21.96], [3.323, 0.126, 23.916], [8.57, 7.855, 22.158], [7.902, 9.262, 15.342], [7.136, 9.32, 19.745], [3.599, 2.591, 13.985], [6.819, 8.184, 23.972], [5.072, 2.609, 22.152], [6.824, 5.374, 23.915], [5.073, 4.081, 23.543], [3.517, 2.322, 18.38], [0.373, 10.369, 13.431], [10.326, 5.374, 23.919], [3.323, 5.376, 23.917], [3.324, 8.185, 23.97], [8.584, 0.078, 21.96], [1.575, 5.328, 21.96], [10.325, 0.123, 23.917], [2.458, 5.878, 16.242], [10.399, 4.19, 19.32], [8.573, 2.606, 22.157], [6.814, 3.994, 20.032], [2.781, 9.772, 14.324], [3.146, 3.868, 19.683], [1.572, 7.856, 22.159], [4.879, 8.865, 18.641], [1.604, 5.255, 19.904], [3.321, 6.746, 22.445], [6.82, 6.745, 22.446], [1.573, 9.331, 23.545], [2.646, 3.798, 16.34], [2.091, 9.513, 18.269], [1.552, 1.764, 18.4], [5.078, 0.082, 21.959], [10.325, 2.934, 23.967], [8.573, 9.33, 23.545], [6.821, 2.935, 23.968], [1.576, 2.606, 22.156], [1.575, 4.08, 23.544], [8.681, 0.162, 19.869], [3.325, 2.934, 23.969], [8.502, 6.738, 18.366], [5.005, 5.107, 19.798], [6.822, 1.496, 22.444], [10.286, 1.35, 20.373], [5.212, 1.106, 18.326], [8.576, 4.08, 23.544], [5.29, 10.354, 19.869], [6.938, 8.086, 16.605], [6.804, 2.544, 18.566], [10.324, 1.493, 22.443], [5.074, 5.331, 21.958], [3.368, 6.357, 20.379], [9.897, 8.852, 15.771], [10.203, 9.484, 19.406], [4.973, 2.943, 12.574], [9.722, 3.398, 15.223], [7.775, 8.36, 13.668], [7.598, 6.302, 13.001], [2.391, 0.846, 13.176], [3.423, 1.43, 16.431], [0.231, 7.874, 17.881], [8.432, 1.282, 18.214], [2.082, 7.848, 15.975], [1.382, 1.918, 14.734], [3.889, 9.553, 16.538], [10.124, 2.774, 17.5], [5.426, 6.151, 18.113], [6.515, 4.96, 16.348], [6.661, 2.556, 16.264], [6.078, 10.474, 15.488], [9.758, 1.847, 13.442], [4.952, 7.053, 12.854]]}, "structure_after_r2SCAN": {"cell_angstrom": [10.5, 10.5, 29.0], "elements": "O O O O O Si Si O Si Si Si Si O O O O O O Si O O O Si O Si Si O Si Si O O O O O O Si O O O O Si O O O O Si Si Si O O O Si Si Si O O O O O O O Si O O O Si O O Si Si O O Hf O O O Hf Hf O O O O Hf O O Hf O O Hf O Hf O O O Hf O O O O O Hf Hf O O O O O O O Hf O O O O O O O Hf Hf Hf Hf O O O O O Hf O O Hf Hf O O Hf Hf O O Hf Hf O Hf Hf O O O O Sc O O Pr Sc O Pr O O O Pr Pr O Pr O O Pr O", "tags": "00011101110100101100001110110011101000110001010010101100001001111000111112211211212111211122221112222112222221121112112221112222221211211211122111111111111111111111", "positions_angstrom": [[0.65, 7.372, 8.481], [7.923, 1.244, 8.71], [8.606, 9.774, 5.697], [8.648, 3.802, 12.472], [3.087, 10.009, 10.325], [7.877, 6.824, 9.802], [7.054, 9.508, 6.139], [6.614, 7.08, 10.776], [8.231, 2.774, 9.003], [5.133, 7.576, 11.284], [3.577, 5.791, 7.072], [10.214, 4.963, 14.768], [9.646, 9.429, 8.004], [1.666, 3.479, 5.145], [8.963, 7.971, 9.976], [0.365, 2.667, 7.243], [6.52, 2.017, 13.509], [1.907, 5.534, 11.06], [6.63, 6.561, 6.875], [2.725, 1.775, 6.766], [2.504, 6.864, 6.472], [7.392, 6.573, 8.319], [4.605, 5.837, 13.758], [1.406, 1.281, 11.367], [7.001, 1.387, 14.92], [6.426, 0.661, 8.447], [5.55, 0.602, 9.754], [8.564, 3.972, 10.928], [10.016, 9.482, 6.436], [9.395, 3.806, 5.372], [9.556, 3.117, 9.923], [8.596, 5.583, 10.595], [4.295, 1.114, 11.946], [0.58, 0.2, 6.253], [8.57, 0.807, 14.707], [1.262, 1.297, 7.256], [8.175, 3.65, 7.685], [7.003, 2.709, 5.446], [7.205, 3.389, 10.163], [4.011, 6.914, 10.374], [0.353, 3.848, 6.096], [1.536, 0.612, 8.685], [5.041, 6.431, 7.163], [5.787, 4.766, 13.463], [3.737, 4.37, 6.326], [1.643, 5.889, 12.617], [5.783, 1.675, 5.755], [3.136, 2.977, 5.761], [8.512, 4.041, 17.747], [4.432, 2.27, 5.028], [0.435, 4.979, 13.249], [7.929, 3.869, 6.098], [3.304, 5.409, 10.158], [1.595, 0.171, 10.236], [6.676, 9.743, 7.712], [6.801, 7.912, 5.97], [5.627, 1.62, 7.389], [6.175, 0.134, 5.313], [5.239, 9.153, 11.359], [0.434, 5.36, 6.713], [0.163, 8.031, 6.02], [10.27, 8.545, 9.207], [0.555, 9.409, 10.297], [8.751, 5.658, 14.826], [1.272, 7.414, 12.913], [0.928, 6.899, 6.926], [2.892, 5.455, 8.503], [7.207, 5.324, 5.988], [4.527, 10.497, 10.841], [3.005, 2.498, 15.312], [4.223, 4.286, 10.837], [3.01, 5.54, 13.529], [1.266, 8.805, 14.342], [2.018, 0.017, 21.78], [10.762, 8.122, 23.79], [4.68, 6.1, 15.35], [7.045, 7.663, 18.388], [3.765, 1.433, 22.264], [2.31, 6.146, 17.968], [10.837, 6.473, 20.123], [7.266, 0.064, 23.735], [0.74, 5.72, 15.748], [10.763, 6.682, 22.267], [7.173, 6.483, 20.138], [7.256, 1.253, 20.134], [9.015, 5.23, 19.522], [5.513, 7.796, 21.977], [3.823, 0.944, 19.989], [1.846, 0.174, 19.527], [5.508, 3.622, 17.969], [5.514, 9.27, 23.365], [9.025, 5.268, 21.781], [3.764, 0.064, 23.736], [9.011, 7.794, 21.979], [8.209, 9.236, 15.177], [7.569, 9.292, 19.511], [3.725, 2.719, 13.869], [7.26, 8.122, 23.793], [5.514, 2.548, 21.973], [7.266, 5.313, 23.736], [5.514, 4.019, 23.364], [3.924, 2.275, 18.252], [0.653, 10.376, 13.37], [10.767, 5.313, 23.74], [3.764, 5.314, 23.738], [3.765, 8.124, 23.791], [9.025, 0.016, 21.781], [2.017, 5.266, 21.781], [10.766, 0.062, 23.738], [2.726, 5.874, 16.121], [10.821, 4.177, 19.107], [9.015, 2.545, 21.978], [7.241, 3.937, 19.865], [3.051, 9.797, 14.223], [3.551, 3.832, 19.519], [2.014, 7.795, 21.98], [5.281, 8.821, 18.474], [2.02, 5.222, 19.739], [3.763, 6.684, 22.266], [7.262, 6.684, 22.267], [2.015, 9.269, 23.366], [2.837, 3.795, 16.281], [2.484, 9.518, 18.068], [1.966, 1.72, 18.245], [5.519, 0.021, 21.78], [10.766, 2.872, 23.788], [9.015, 9.268, 23.366], [7.263, 2.874, 23.789], [2.017, 2.545, 21.976], [2.017, 4.018, 23.365], [9.107, 0.13, 19.697], [3.767, 2.873, 23.79], [8.919, 6.732, 18.187], [5.419, 5.056, 19.636], [7.264, 1.435, 22.265], [10.706, 1.321, 20.187], [5.617, 1.051, 18.148], [9.018, 4.019, 23.365], [5.722, 10.305, 19.688], [7.263, 8.023, 16.405], [7.223, 2.494, 18.387], [10.766, 1.432, 22.264], [5.516, 5.269, 21.779], [3.806, 6.313, 20.201], [10.189, 8.861, 15.689], [10.623, 9.447, 19.262], [5.124, 2.942, 12.466], [10.006, 3.425, 15.15], [8.095, 8.331, 13.512], [7.739, 6.258, 12.914], [2.547, 0.851, 13.143], [3.82, 1.464, 16.264], [0.584, 7.82, 17.746], [8.862, 1.24, 18.018], [2.407, 7.837, 15.829], [1.604, 1.872, 14.774], [4.219, 9.567, 16.406], [10.54, 2.724, 17.358], [5.834, 6.104, 17.956], [6.831, 4.887, 16.225], [6.987, 2.509, 16.096], [6.367, 10.43, 15.339], [10.051, 1.918, 13.362], [5.103, 7.102, 12.847]]}, "notes_on_the_results": {"known_limit": "Where our DFT code holds a lanthanide's 4f shell in the core, it uses pslibrary's PAW files with an added f projector. That projector was set by agreement with VASP, so a repeat in VASP isn't wholly independent. "}, "run_times": ["melt and quench of 2 cells with the learned potential PET-MAD, 64 runs (164 atoms): 2,229 to 6,141 s each on 4 vCPUs (AMD EPYC, Intel Xeon).", "r²SCAN relaxation in our DFT code, 128 runs (164 atoms): 141 to 1,591 s each on 16 vCPUs (AMD EPYC, Intel Xeon).", "HSE06 single point in our DFT code, 4 runs (164 atoms): 401 to 1,098 s each on 16 vCPUs (AMD EPYC, Intel Xeon)."]}